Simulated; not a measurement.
{"formula": "Hf3Mn2Si4", "space_group": "C2/m", "property": "magnetic ground state among collinear orders", "method": {"name": "r²SCAN", "program": "dft", "known_error": "On metals of V to Ni other than oxides and halides in our tests, it told rightly whether a magnet has a net moment or is an antiferromagnet in 82 of 96, made strong magnets' net moments 14% too large on average, and gave moments to 13 of 22 that have no magnetic order. Its competing phases and elements may have used any of our builds. Put on one zero, their energies agreed within 0.13 meV per atom in nine of ten, but about one magnetic run in fifty ended in another state."}, "notes": ["The moments are spins alone, and a site's is that within a sphere whose radius is about 0.4 of its atom's shortest bond.", "A label such as Hf1 counts that element's sites, in the structure's order.", "The values with spin–orbit coupling rest on a further run, with no atom moved and the spins started along c. All the others leave it out.", "Plain r²SCAN's moments in the antiferromagnetic metals that we tested were about right where the measured ones are large, but 1 to 2 μB too high where those are about 2 μB or less. Plain r²SCAN also gives moments, small or large, to many metals that have no magnetic order."], "caution": "Some of these results are doubtful; see the notes after them.", "structure": {"cell": {"a": 10.296, "b": 3.837, "c": 7.654, "beta": 111.09}, "sites": [["Hf", "2a", 0, 0, 0], ["Hf", "4i", 0.3741, 0, 0.3051], ["Mn", "4i", 0.3131, 0, 0.6406], ["Si", "4i", 0.0773, 0, 0.4075], ["Si", "4i", 0.2865, 0, 0.9299]], "relaxed_in": "r²SCAN", "starting_structure": "a calculated one from the Alexandria database"}, "values": {"magnetic_order": "antiferromagnetic", "kind_of_order_is_decided_in_this_method": true, "net_moment_μB_per_formula_unit": 0.0, "site_moments_μB": {"Hf1": [0.06, -0.06], "Hf2": [0.07, -0.07], "Mn": [2.47, -2.47], "Si1": [0.04, -0.04]}, "with_spin_orbit": {"sizes_of_spin_moments_μB": {"Mn": 2.47}}, "without_it_on_the_same_k_points": {"sizes_of_spin_moments_μB": {"Mn": 2.47}}, "list_of_orders": [{"order": "the ground state's order (spins opposed in none of the Mn–Mn pairs at 2.84 Å, all at 5.08 Å and none at 5.45 Å)", "energy_meV_per_magnetic_atom": -5.6}, {"order": "parallel spins", "energy_meV_per_magnetic_atom": 0}, {"order": "spins opposed in none of the Mn–Mn pairs at 2.84 Å, all at 5.08 Å and all at 5.45 Å", "energy_meV_per_magnetic_atom": 18.7}, {"order": "spins opposed in none of the Mn–Mn pairs at 2.84 Å, none at 5.08 Å and all at 5.45 Å", "energy_meV_per_magnetic_atom": 53}, {"order": "spins opposed in all of the Mn–Mn pairs at 2.84 Å, none at 5.08 Å and none at 5.45 Å", "energy_meV_per_magnetic_atom": 67}]}, "ground_state": {"method": "r²SCAN", "program": "dft", "energy_above_hull_meV_per_atom": 110}, "notes_on_the_results": {"notes": ["By their coarse meshes of k-points, the list's energies can be several meV off.", "Spins are parallel out to 3.84 Å, and opposed in all of the Mn–Mn pairs at 5.04 Å and in none at 5.46 Å.", "This is the lowest state found from 25 collinear starts. The list's distances and energies, per Mn, are from rougher runs with fewer k-points, on one structure close to the final one. With the two compared states relaxed and with the full k-points, this state lies 9.6 meV per Mn below parallel spins. The list leaves out further states, from +71 up."]}}